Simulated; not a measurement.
{"formula": "Na3WF7", "space_group": "Cm", "property": "Bader charges", "method": {"name": "r²SCAN+U (U = 3 eV on W), with Bader's analysis of the density", "program": "our DFT code", "known_error": "In our tests on over 100 crystals, our DFT code's and VASP's mean charges of an element differed by 0.01 e in the median, and by about 0.3 e at most, in perchlorates, where our DFT code's match a calculation with all the electrons."}, "notes": ["A Bader charge is not an oxidation state: in a salt it's usually smaller, and in an alloy it also counts how the atoms share the space.", "Our own script averages the atoms' charges, and gives any maximum of the density on a bond between two like atoms of a non-metal or metalloid to those atoms.", "The values leave out spin–orbit coupling.", "The remaining notes are on the crystal's structure and ground state.", "The gap in r²SCAN+U may be too narrow, but a U on Mo or W can also open a gap in a crystal that is really a metal.", "The magnetic orders were compared without spin–orbit coupling, which is strong on W, and can change which is lowest.", "r²SCAN+U can choose the wrong magnetic order, or give one to a crystal that really has none."], "caution": "The crystal's structure or ground state is in some doubt; see the notes after the results.", "values": {"mean_charges_e": {"Na": 0.91, "W": 2.73, "F": -0.78}, "mean_basin_volumes_Å3": {"Na": 8.4, "W": 11.4, "F": 15.2}}, "structure": {"cell": {"a": 7.501, "b": 7.772, "c": 6.09, "beta": 124.03}, "sites": [["Na", "2a", 0, 0, 0], ["Na", "4b", 0.0264, 0.2718, 0.5683], ["W", "2a", 0.4753, 0, 0.0315], ["F", "2a", 0.1485, 0, 0.7601], ["F", "2a", 0.3575, 0, 0.2674], ["F", "2a", 0.6585, 0, 0.8812], ["F", "4b", 0.1766, 0.3318, 0.3098], ["F", "4b", 0.3952, 0.2304, 0.8357]], "relaxed_in": "r²SCAN+U (U = 3 eV on W)", "starting_structure": "a calculated one from the Alexandria database"}, "ground_state": {"method": "r²SCAN+U", "program": "our DFT code", "energy_above_hull_meV_per_atom": 0, "magnetic_order": "ferromagnetic", "kind_of_order_is_decided_in_this_method": false}, "notes_on_the_results": {"notes": ["The basins leave out 3% of the cell, where the density is under 0.001 electrons per bohr³.", "The remaining notes are on the crystal's structure and ground state.", "The magnetic order is undecided, since the lowest states are too close to rank with confidence.", "The gap depends on the order: in r²SCAN+U and on the same k-points, another state, with opposed spins and no net moment, has a gap that is 0.05 eV wider."]}, "run_times": {"this_property": ["Our DFT code, r²SCAN+U single point with Bader charges (11 atoms, 294 k-points, spin-polarised): 49 s on 16 vCPUs (Intel Xeon)."]}}